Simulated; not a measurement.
{"formula": "CoP", "space_group": "Pnma", "property": "a calculation that gave no result", "of": "the elastic constants, and the bulk, shear and Young's moduli, in a hybrid", "method": {"name": "small strains in a hybrid, starting from the crystal as relaxed in PBE0", "program": "dft", "in_general": "The crystal is strained slightly along each independent direction, in the hybrid that relaxed it and its own magnetic order. Each cell's atoms are relaxed on a coarse k-mesh, and r²SCAN's change of stress on a fine one corrects for that, except in a magnetic or correlated insulator, or where a strain nearly closes r²SCAN's gap. The moduli are Hill's means at 0 K. The DFT code relaxes the crystal and each strained cell's atoms, and gives the stresses. Our own scripts combine them and fit the constants."}, "notes": ["Its times may leave out other runs that it had begun."], "structure": {"cell": {"a": 5.02, "b": 3.213, "c": 5.484}, "sites": [["Co", "4c", -0.0027, 0.25, 0.201], ["P", "4c", 0.1888, 0.25, 0.5795]], "relaxed_in": "PBE0", "starting_structure": "a measured one from the Crystallography Open Database"}, "notes_on_the_results": {"notes": ["The electrons did not reach self-consistency."]}, "run_times": {"this_calculation": ["r²SCAN relaxation in a fixed cell for the elastic constants, 7 runs (8 atoms, 3,822 k-points, spin-polarised): from 2.1 min (5 steps) to 8.4 min (7 steps) on 16 vCPUs (AMD EPYC), summing to 40 min.", "r²SCAN relaxation in a fixed cell for the elastic constants, with its SCF unconverged, 4 runs (8 atoms, 3,822 k-points, spin-polarised, 3 steps): 13 to 26 min each on 16 vCPUs, summing to 74 min.", "Together these used 30 vCPU-hours."]}}